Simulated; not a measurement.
{"material": "AlN with In on 16.7% of the cation sites and Y on 16.7% of the cation sites, stress-free", "wanted": "its permittivity, stiffness and piezoelectric constants", "series": ["AlN with 8 X on cation sites and 8 Y on cation sites, in a cell of 48 formula units, stress-free: the element X changes", "AlN with n In on cation sites and n Y on cation sites, in a cell of 48 formula units, stress-free: the number n changes", "AlN with 8 In on cation sites and 8 X on cation sites, in a cell of 48 formula units, stress-free: the element X changes"], "method": "Plane-wave PAW DFT in our DFT code, at 0 K, in a neutral periodic cell of 48 formula units, Al32In8Y8N48, with a smooth cutoff centred at 570 eV (510 in HSE06). Structures were searched with the learned potential PET-MAD, and relaxed on the forces of r²SCAN+rVV10. The cations are in one fixed quasi-random arrangement. The cell's a and c are relaxed, and it keeps its hexagonal shape. Values in r²SCAN, PBEsol, LDA and HSE06 are each relaxed again in that functional, on its own lattice. Gaps are between the last filled and the first empty level on four k-points that include Γ, after a search for lower electronic states. Optical permittivities and Born charges are by perturbation theory, on k-points that our DFT code refines. The ions' harmonic response, the stiffness and the Berry phases are by finite differences on the k-point (¼, ¼, ¼), and in HSE06 on those four points.", "definitions": "Permittivities are relative and at fixed strain, stiffnesses are at fixed field, and piezoelectric constants are the proper ones. All are those of one domain, with no part from moving walls, hopping defects or a change of phase. Axis 3 is c, from a cation to the anion that it bonds along c, and the tensors are averaged about it. d33f = e33/C33 and e31f = e31 − e33·C13/C33 are a clamped film's, kt² = e33²/(e33² + ε₀·ε33·C33), and the sound speed is the longitudinal one at open circuit. The effective polar frequency is that at which one vibration with all the Born charges' strength would give the ions' part of the permittivity. The shifts are means along axis 3, for a field or a strain along it, and linearity is tested only there. Coordinations are Hoppe's effective ones.", "known_errors": ["Mean errors of r²SCAN+rVV10 against measurements at room temperature, with marks that were set beforehand: undoped wurtzites' stiffness, 5% on 15 values (mark 10%); undoped wurtzites' piezoelectric constants, 17% on 6 values (mark 20%); undoped wurtzites' static permittivity, 8% on 5 values (mark 15%); AlScN's stiffness, 5% on 14 values (mark 10%) and 8% on 6 changes with doping (mark 50%); AlScN's piezoelectric constants e, 10% on 11 values (mark 20%) and 22% on 2 changes with doping (mark 50%); AlScN's piezoelectric constants d, 13% on 7 values (mark 30%); d33 in wurtzite alloys other than AlScN, 57% on 4 values (mark 30%), which misses; their gain in d33, 37% on 6 changes with doping (mark 50%); AlN alloys' coupling, 36% on 7 values (mark 30%) and 65% on 2 changes with doping (mark 50%), which misses; AlN alloys' sound speed, 6% on 5 values (mark 7%) and 20% on 3 changes with doping (mark 50%); AlN alloys' static permittivity, 19% on 8 values (mark 20%); wurtzites' optical permittivity, 12% on 11 values (mark 10%) and 37% on 5 changes with doping (mark 50%), which misses.", "For AlN and its alloys alone, the sizes were off by these amounts: static permittivity −35 to +15% (9 values); constants e −13 to +24% (14 values); constants d −22 to +28% (9 values); coupling −4 to +94% (7 values); stiffness −16 to +14% (19 values); optical permittivity −6 to −3% (3 values).", "Most alloys' measured values are films' or resonators', and laboratories differ by up to about half, so that error may not all be the method's. Strained films, GaN's piezoelectric constants and hosts other than AlN, GaN and ZnO weren't checked against measurements.", "Against denser k-meshes, in three alloys, the semilocal permittivities, stiffnesses and e33 moved by 0.2% at most, and the shears' e by under 2%.", "In 8 polar cells VASP, along our DFT code's patterns of shifts, differed on average by 12.6% in the ions' part of ε33, 1.2% in e33 and 0.3% in C33.", "In 12 nitride alloys, the standard deviation between two or three quasi-random arrangements was 0 to 8% in e33, 1 to 12% in d33f and 0 to 5% in ε33."], "phases": {"wurtzite": {"static_permittivity_33": {"r²SCAN+rVV10": 11.72, "r²SCAN": 11.77, "PBEsol": 12.46, "LDA": 12.11, "HSE06": 11.56}, "static_permittivity_11": {"r²SCAN+rVV10": 9.74, "r²SCAN": 9.77, "PBEsol": 10.31, "LDA": 10.07, "HSE06": 9.52}, "optical_permittivity_33": {"r²SCAN+rVV10": 5.26, "r²SCAN": 5.24, "PBEsol": 5.78, "LDA": 5.66, "HSE06": 5.03}, "optical_permittivity_11": {"r²SCAN+rVV10": 5.11, "r²SCAN": 5.08, "PBEsol": 5.58, "LDA": 5.49, "HSE06": 4.88}, "e33_C_per_m2": {"r²SCAN+rVV10": 1.65, "r²SCAN": 1.6, "PBEsol": 1.69, "LDA": 1.75, "HSE06": 1.66}, "e31_C_per_m2": {"r²SCAN+rVV10": -0.67, "r²SCAN": -0.64, "PBEsol": -0.67, "LDA": -0.7, "HSE06": -0.65}, "e15_C_per_m2": {"r²SCAN+rVV10": -0.42, "r²SCAN": -0.4, "PBEsol": -0.43, "LDA": -0.45, "HSE06": -0.4}, "d33_pm_per_V": {"r²SCAN+rVV10": 9.5, "r²SCAN": 9.1, "PBEsol": 10.6, "LDA": 10.6, "HSE06": 9.4}, "d31_pm_per_V": {"r²SCAN+rVV10": -4.2, "r²SCAN": -4.0, "PBEsol": -4.7, "LDA": -4.7, "HSE06": -4.1}, "d15_pm_per_V": {"r²SCAN+rVV10": -5.2, "r²SCAN": -4.9, "PBEsol": -5.7, "LDA": -5.8, "HSE06": -4.8}, "d33f_pm_per_V": {"r²SCAN+rVV10": 6.0, "r²SCAN": 5.83, "PBEsol": 6.59, "LDA": 6.5, "HSE06": 6.03}, "e31f_C_per_m2": {"r²SCAN+rVV10": -1.35, "r²SCAN": -1.29, "PBEsol": -1.41, "LDA": -1.47, "HSE06": -1.34}, "thickness_coupling_kt2_percent": {"r²SCAN+rVV10": 8.7, "r²SCAN": 8.2, "PBEsol": 9.2, "LDA": 9.6, "HSE06": 8.9}, "C33_GPa": {"r²SCAN+rVV10": 276, "r²SCAN": 275, "PBEsol": 257, "LDA": 270, "HSE06": 275}, "C11_GPa": {"r²SCAN+rVV10": 286, "r²SCAN": 285, "PBEsol": 270, "LDA": 283, "HSE06": 289}, "C12_GPa": {"r²SCAN+rVV10": 133, "r²SCAN": 129, "PBEsol": 128, "LDA": 135, "HSE06": 131}, "C13_GPa": {"r²SCAN+rVV10": 114, "r²SCAN": 111, "PBEsol": 111, "LDA": 118, "HSE06": 114}, "C44_GPa": {"r²SCAN+rVV10": 81, "r²SCAN": 82, "PBEsol": 75, "LDA": 78, "HSE06": 84}, "sound_speed_along_c_km_per_s": {"r²SCAN+rVV10": 8.2, "r²SCAN": 8.19, "PBEsol": 7.95, "LDA": 8.07, "HSE06": 8.2}, "gap_eV": {"r²SCAN+rVV10": 2.66, "r²SCAN": 2.68, "PBEsol": 2.18, "LDA": 2.33, "HSE06": 3.48}, "lattice_constants_A": {"r²SCAN+rVV10": [3.29, 5.207], "r²SCAN": [3.295, 5.217], "PBEsol": [3.293, 5.209], "LDA": [3.266, 5.167], "HSE06": [3.291, 5.202]}, "what_explains_them_in_r²SCAN+rVV10": {"c_over_a": 1.583, "mean_u": 0.3851, "least_and_most_buckling_of_a_column_A": [0.28, 0.75], "volume_per_cation_site_A3": 24.4, "density_g_per_cm3": 4.488, "by_element": {"Al": {"coordination": 4.0, "bond_A": 1.915, "bader_charge_e": 2.49, "born_charge_11_33_e": [2.6, 2.71], "shift_against_N_pm_per_MV_per_cm": 0.25, "shift_against_N_pm_per_percent_of_strain": 0.78}, "In": {"coordination": 4.0, "bond_A": 2.142, "bader_charge_e": 1.51, "born_charge_11_33_e": [2.68, 2.92], "shift_against_N_pm_per_MV_per_cm": 0.36, "shift_against_N_pm_per_percent_of_strain": 1.51}, "Y": {"coordination": 4.0, "bond_A": 2.216, "bader_charge_e": 1.97, "born_charge_11_33_e": [3.18, 3.32], "shift_against_N_pm_per_MV_per_cm": 0.43, "shift_against_N_pm_per_percent_of_strain": 2.28}, "N": {"coordination": 3.5, "bond_A": 1.958, "bader_charge_e": -2.24, "born_charge_11_33_e": [-2.71, -2.85]}}, "largest_shear_stress_that_the_held_shape_leaves_GPa": 0.7, "effective_polar_frequency_11_33_per_cm": [562, 500], "ions'_part_of_the_permittivity_33": {"linear": 6.45, "between fields of ±1 MV/cm": 6.44}, "with_the_ions_clamped": {"e33_C_per_m2": -0.57, "C33_GPa": 384}, "ions'_part_of_e33_C_per_m2": {"linear": 2.22, "between strains of ±0.5%": 2.22}}}}, "changes": {"from": "AlN, stress-free", "the wurtzite phase's static permittivity along c": {"r²SCAN+rVV10": 2.57, "r²SCAN": 2.6, "PBEsol": 2.67, "LDA": 2.58, "HSE06": 2.41, "methods_agree_on_the_sign": "yes"}, "the wurtzite phase's e33, in C/m²": {"r²SCAN+rVV10": 0.14, "r²SCAN": 0.14, "PBEsol": 0.1, "LDA": 0.11, "HSE06": 0.13, "methods_agree_on_the_sign": "yes"}, "the wurtzite phase's d33 with its plane clamped, in pm/V": {"r²SCAN+rVV10": 2.08, "r²SCAN": 2.02, "PBEsol": 2.11, "LDA": 2.07, "HSE06": 2.01, "methods_agree_on_the_sign": "yes"}, "the wurtzite phase's thickness coupling kt², in %": {"r²SCAN+rVV10": 1.9, "r²SCAN": 1.8, "PBEsol": 1.6, "LDA": 1.7, "HSE06": 1.8, "methods_agree_on_the_sign": "yes"}, "the wurtzite phase's C33, in GPa": {"r²SCAN+rVV10": -108, "r²SCAN": -109, "PBEsol": -97, "LDA": -101, "HSE06": -106, "methods_agree_on_the_sign": "yes"}}, "r²SCAN+rVV10_structure_of_the_wurtzite_phase": {"cell_A": [[9.869, 0.0, 0.0], [0.0, 11.396, 0.0], [0.0, 0.0, 10.414]], "fractional_positions": {"Al": "0.9973 0.0159 0.9978; 0.1655 0.2443 0.9991; 0.9959 0.1585 0.2471; 0.9925 0.0120 0.5021; 0.1505 0.2512 0.5007; 0.9947 0.1688 0.7501; 0.1624 0.4100 0.7511; 0.9954 0.6756 0.2663; 0.1580 0.9320 0.2584; 0.9878 0.4956 0.5164; 0.9894 0.6694 0.7447; 0.1572 0.9260 0.7516; 0.3325 0.1688 0.2599; 0.5101 0.4017 0.2542; 0.5159 0.2477 0.4893; 0.3370 0.4901 0.0032; 0.5024 0.7488 0.9950; 0.5079 0.9228 0.2581; 0.5143 0.7519 0.5079; 0.5067 0.9133 0.7440; 0.8310 0.2416 0.9908; 0.6736 0.1565 0.2608; 0.6773 0.9969 0.5010; 0.8335 0.2480 0.5076; 0.6765 0.1588 0.7395; 0.8267 0.4101 0.7459; 0.6571 0.4994 0.9916; 0.8421 0.9224 0.2593; 0.6777 0.5012 0.5105; 0.8304 0.7508 0.5087; 0.6725 0.6698 0.7471; 0.8383 0.9211 0.7435", "In": "0.1578 0.4080 0.2477; 0.3366 0.9976 0.0076; 0.3414 0.0075 0.4934; 0.3304 0.1651 0.7425; 0.5045 0.4146 0.7426; 0.3331 0.6696 0.7596; 0.6701 0.9962 0.0022; 0.8243 0.7581 0.9989", "Y": "0.9937 0.4902 0.9801; 0.1464 0.7630 0.0010; 0.1641 0.7607 0.4936; 0.5116 0.2539 0.0058; 0.3381 0.6688 0.2289; 0.3376 0.4893 0.4871; 0.8319 0.4077 0.2549; 0.6679 0.6688 0.2509", "N": "0.9980 0.0028 0.1859; 0.1623 0.2280 0.1852; 0.9907 0.1702 0.4357; 0.1346 0.4091 0.4522; 0.9976 0.0084 0.6863; 0.1464 0.2537 0.6840; 0.9992 0.1760 0.9364; 0.1885 0.4008 0.9363; 0.9996 0.5266 0.1901; 0.1480 0.7689 0.2277; 0.9768 0.6540 0.4499; 0.1482 0.9460 0.4356; 0.9962 0.4974 0.7061; 0.1478 0.7620 0.7131; 0.9838 0.6662 0.9192; 0.1496 0.9429 0.9306; 0.3364 0.0027 0.2197; 0.5072 0.2362 0.2212; 0.3302 0.1950 0.4431; 0.5372 0.4071 0.4359; 0.3338 0.9796 0.6982; 0.5198 0.2369 0.6738; 0.3233 0.1722 0.9463; 0.4966 0.4342 0.9408; 0.3503 0.4719 0.1910; 0.5085 0.7803 0.1714; 0.3610 0.6778 0.4427; 0.5240 0.9104 0.4405; 0.3137 0.4930 0.6949; 0.5162 0.7541 0.6902; 0.3398 0.6577 0.9758; 0.5013 0.9004 0.9242; 0.6732 0.9981 0.2105; 0.8315 0.2249 0.1777; 0.6777 0.1599 0.4447; 0.8319 0.4120 0.4696; 0.6709 0.9962 0.6862; 0.8344 0.2468 0.6896; 0.6843 0.1628 0.9186; 0.8009 0.3996 0.9320; 0.6492 0.4868 0.1729; 0.8514 0.7665 0.2037; 0.6721 0.6655 0.4641; 0.8400 0.9164 0.4463; 0.6830 0.5102 0.6906; 0.8324 0.7565 0.6923; 0.6531 0.6602 0.9344; 0.8532 0.9297 0.9251"}}, "run_times": ["one phase's search with PET-MAD, and its r²SCAN+rVV10 relaxations in our DFT code, 2 runs (96 atoms): 119 to 182 s each on 8 vCPUs (AMD EPYC, Intel Xeon).", "r²SCAN+rVV10 relaxations and responses to fields and strains, for 1 phase, in our DFT code (96 atoms): 1,452 s on 16 vCPUs (Intel Xeon).", "the phases relaxed again in r²SCAN, in our DFT code, with steps from PET-MAD (96 atoms): 75 s on 8 vCPUs (Intel Xeon).", "r²SCAN relaxations and responses to fields and strains, for 1 phase, in our DFT code (96 atoms): 1,738 s on 16 vCPUs (Intel Xeon).", "the phases relaxed again in PBEsol, in our DFT code, with steps from PET-MAD (96 atoms): 51 s on 8 vCPUs (AMD EPYC).", "PBEsol relaxations and responses to fields and strains, for 1 phase, in our DFT code (96 atoms): 602 s on 16 vCPUs (Intel Xeon).", "the phases relaxed again in LDA, in our DFT code, with steps from PET-MAD (96 atoms): 112 s on 8 vCPUs (Intel Xeon).", "LDA relaxations and responses to fields and strains, for 1 phase, in our DFT code (96 atoms): 348 s on 16 vCPUs (Intel Xeon).", "HSE06 relaxations and responses to fields and strains, for 1 phase, in our DFT code (96 atoms): 15,457 s on 16 vCPUs (Intel Xeon)."]}